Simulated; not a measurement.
{"step": "CH3C(CH)NH* → CH3C(CH)N* + H*", "face": "CoSi₂(111)", "about": "Part of a network of reactions for the thermal atomic layer deposition of CoSi2 on itself. The slab was cut from the crystal at rev-vdW-DF2's lattice (a = 5.349 Å), and is 10.7 Å thick, with its lowest 50% of atoms held and Si outermost. In rev-vdW-DF2 it had the lowest surface energy of 18 endings of 9 low-index faces that aren't polar, each in its smallest cell, at chemical potentials midway between those of the film's equilibria with its two neighbouring solids. In rev-vdW-DF2's tests of this slab with Cl, CO and an adatom, a finer k-mesh than the energies' moved an energy of adsorption by up to 0.02 eV (1.6%), a wider cell (where the site was the same) by 0.01 eV (1.2%), and more held layers by 0.09 eV (7.5%), where the percentages are of those energies' mean size.", "method": "Plane-wave PAW DFT in our DFT code. rev-vdW-DF2 made the structures and vibrations, from starts that learned potentials proposed, and r²SCAN+rVV10, optB88-vdW and RPBE are single points on those structures. optB88-vdW is close kin to rev-vdW-DF2, so their agreement shows little, and RPBE has no dispersion, so it binds large fragments too weakly. A star marks what is adsorbed. Each fragment is alone in its cell on a clean face, where a film that grows is crowded and rough. Energies are electronic, with no zero-point energy unless they say so. The slab is Co36Si72, with its lowest 54 atoms held, in a cell of 1.12 nm² by 27.5 Å, with a dipole correction. Its k-mesh is 2×2 shifted for structures and 3×3 shifted for energies, which are extrapolated from a Gaussian smearing of 0.2 eV. Each energy had a search for lower electronic states. rev-vdW-DF2's also tested for a magnet, and the other methods have spin only where it found one. Wavenumbers are with the slab held still, so by the reduced mass the stretch of a bond to one of its atoms is too low, by up to about half where that atom is much the lighter. Reactants and products are each at their lowest found, and apart, from runs that aren't among those timed here. Atoms count as bonded within 1.22 times the sum of their covalent radii plus 0.1 Å, and hollows of different stacking aren't told apart.", "search": "The learned potential PET-MAD began 18 scans and 40 guesses with the bonds half made, and refined the lowest, which it also tried at 24 other places. Another learned potential climbed from 32 copies of the lowest tops. DFT tried 2 of the lowest paths, and a lower one may exist. Moves between sites and conformers are taken to be faster than the step. One calculator jumped between all these structures, which is the likely cause of any warning on its trajectory's energy.", "known_errors": ["Against 15 barriers of small molecules on Ru, Rh, Ir and NiAl, derived from measurements (three are those of functionals that match molecular beams, one of them RPBE), the mean absolute error was 0.41 eV (46% of the mean size) in rev-vdW-DF2, 0.50 (55%) in r²SCAN+rVV10, 0.35 (39%) in optB88-vdW and 0.16 (18%) in RPBE. On average rev-vdW-DF2 put the 7 from the gas 0.56 eV (77%) too low, the 5 splittings on the surface 0.29 eV (31%) too low and the 3 recombinations 0.28 eV (22%) too high. In rev-vdW-DF2, 29 differences between them of over 0.2 eV (0.87 on average) were 58% off, and 86% had the right sign. So rev-vdW-DF2 missed our pass mark (0.2 eV and 25%, with differences under 50% off and 85% right in sign). RPBE met it. Trends between faces are barely tested. No measured case had a halogen, a precursor or a large ligand, or was on Mo or a silicide.", "A random 162 steps were searched again on PET-MAD alone, about three times as hard and from another seed. In rev-vdW-DF2 its top was over 0.1 eV lower (about 14% of a typical barrier) in 24, and that much higher in 11. Only 10 of the lower ones were converged saddles that lead to the products, and those were at most 0.5 eV lower.", "As a test of the program alone, VASP made r²SCAN+rVV10 single points on the same structures for 1099 steps of smaller fragments without spin. Its barriers differed from our DFT code's by a mean 0.004 eV (0.6% of their mean size), and by at most 0.03."], "outcome": "The top is a saddle that was converged on DFT's forces, with a negative curvature along its mode. DFT relaxations from its two sides gave the structures before and after it. Those could stop at 0.05 eV/Å, so either may be a shelf and no true minimum.", "top_above_the_reactants_eV": {"rev-vdW-DF2": 1.17, "r²SCAN+rVV10": 1.18, "optB88-vdW": 1.2, "RPBE": 1.33, "range": "0.16 eV, 13% of their mean size (0.03 eV without RPBE)"}, "reaction_energy_eV": {"rev-vdW-DF2": 0.3, "r²SCAN+rVV10": 0.25, "optB88-vdW": 0.31, "RPBE": 0.45, "range": "0.20 eV, 61% of their mean size (0.06 eV without RPBE)", "signs": "agree"}, "rates": {"about": "By transition-state theory, at kT/h over the highest in free energy of the top and the two sides, with no tunnelling, diffusion or count of equivalent paths. Where two fragments meet, a constant is per site, and is to be multiplied by both coverages. The adsorbate's atoms vibrate harmonically on a rigid slab, with imaginary modes and those under 50 cm⁻¹ raised to that, which understates the entropy of what is loosely bound.", "°C": [200, 300, 400], "forward": {"rev-vdW-DF2_zero_point_change_to_the_top_eV": -0.18, "rev-vdW-DF2_prefactor_over_the_top_at_300_°C_per_s": "3.7e+12", "log10_rate_constant_per_s": {"rev-vdW-DF2": [2.0, 3.9, 5.3], "r²SCAN+rVV10": [1.9, 3.8, 5.2], "optB88-vdW": [1.7, 3.6, 5.0], "RPBE": [0.3, 2.5, 4.0], "range": [1.7, 1.4, 1.3], "range_without_RPBE": [0.3, 0.3, 0.3]}}, "backward": {"rev-vdW-DF2_zero_point_change_to_the_top_eV": -0.04, "rev-vdW-DF2_prefactor_over_the_top_at_300_°C_per_s": "7.5e+12", "log10_rate_constant_per_s": {"rev-vdW-DF2": [4.0, 5.6, 6.7], "r²SCAN+rVV10": [3.3, 5.0, 6.2], "optB88-vdW": [3.7, 5.3, 6.5], "RPBE": [3.9, 5.5, 6.6], "range": [0.7, 0.6, 0.5], "range_without_RPBE": [0.7, 0.6, 0.5]}}}, "in_rev-vdW-DF2": {"apart": {"CH3C(CH)NH*": "C to 1 Co and 1 Si; N to 1 Si", "CH3C(CH)N*": "C to 1 Co and 1 Si; N to 1 Co and 1 Si", "H*": "H to 1 Co and 1 Si"}, "along_the_path": {"before": {"eV_against_the_top_on_the_structures_mesh": -0.87, "parting_N8–H9_Å": 1.03, "bonded": "C to 1 Si; N to 1 Co and 1 Si"}, "top": {"eV_against_the_top_on_the_structures_mesh": 0.0, "parting_N8–H9_Å": 1.42, "bonded": "C to 1 Si; N to 1 Co and 1 Si; H to 1 Co"}, "after": {"eV_against_the_top_on_the_structures_mesh": -0.46, "parting_N8–H9_Å": 2.19, "bonded": "C to 1 Co and 1 Si; N to 1 Co and 1 Si; H to 1 Co and 1 Si"}}, "at_the_top": {"bonds_to_the_slab_Å": {"C1–Si(s)": [1.85], "N8–Si(s)": [1.79], "N8–Co(s)": [2.04], "H9–Co(s)": [1.6]}, "own_bonds_Å": {"C1–H2": 1.09, "C1–C3": 1.4, "C3–C4": 1.5, "C4–H5": 1.1, "C4–H6": 1.1, "C4–H7": 1.11, "C3–N8": 1.36}, "bader_charge_e": -1.54, "bader_charges_e": {"C1": -0.79, "H2": 0.05, "C3": 0.45, "C4": 0.02, "H5": 0.02, "H6": 0.03, "H7": 0.03, "N8": -1.42, "H9": 0.07}, "work_function_eV": {"clean": 5.15, "with_it": 4.5}, "d_band_centre_of_the_bonded_atoms_when_clean_eV": -1.26, "largest_move_of_a_slab_atom_Å": 0.19, "wavenumbers_cm-1": "1186i 100 120 169 200 281 330 445 557 590 657 706 781 944 981 1009 1102 1304 1340 1349 1413 1437 1564 2896 2988 3045 3078", "structure_Å": "C1 0.00 0.00 1.50; H2 -0.11 0.82 2.21; C3 -0.46 -1.27 1.88; C4 -1.40 -1.49 3.02; H5 -1.55 -0.57 3.61; H6 -1.05 -2.30 3.67; H7 -2.38 -1.80 2.61; N8 -0.10 -2.39 1.18; H9 1.28 -2.55 0.95; Si(s) 1.09 0.00 0.01; Co(s) 0.93 -2.21 -0.57; Si(s) -1.09 -3.41 0.10"}}, "run_times": ["a search for a fragment's poses with the learned potential PET-MAD (117 atoms): 1,044 s on 16 vCPUs (AMD EPYC).", "a search for a step's saddles with the learned potential PET-MAD (117 atoms): 1,530 s on 16 vCPUs (AMD EPYC).", "rev-vdW-DF2 search for a saddle and its ends in our DFT code, with the learned potential PET-MAD choosing the steps (117 atoms): 580 s on 16 vCPUs (AMD EPYC).", "rev-vdW-DF2 relaxation of a slab in our DFT code (108 atoms): 32 s on 16 vCPUs (AMD EPYC).", "rev-vdW-DF2 single point on a slab in our DFT code, with a search for lower electronic states, 3 runs (108 to 117 atoms): 19 to 434 s each on 16 vCPUs (AMD EPYC).", "r²SCAN+rVV10 single point on a slab in our DFT code, with a search for lower electronic states, 2 runs (108 to 117 atoms): 115 to 150 s each on 16 vCPUs (AMD EPYC).", "optB88-vdW single point on a slab in our DFT code, with a search for lower electronic states, 2 runs (108 to 117 atoms): 45 to 52 s each on 16 vCPUs (AMD EPYC).", "RPBE single point on a slab in our DFT code, with a search for lower electronic states, 2 runs (108 to 117 atoms): 34 to 66 s each on 16 vCPUs (AMD EPYC).", "searches for saddles and their ends with a learned potential, and not DFT (117 atoms): 16 s on one shared H100.", "rev-vdW-DF2 force constants of an adsorbate by finite differences in our DFT code, 2 runs (117 atoms): 319 to 757 s each on 16 vCPUs (AMD EPYC)."]}